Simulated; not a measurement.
{"formula": "BaCuF5", "space_group": "Immm", "property": "phonon spectrum", "method": {"name": "harmonic phonons by finite displacements in r²SCAN", "program": "The DFT code for the forces and phonopy 4.13 for the interpolation, with our own scripts for the force constants and sums", "known_error": "In our tests of r²SCAN on insulators without moments, the highest optical frequency at Γ, without any longitudinal shift, was typically 1.3% from the measured one (91 crystals) and the entropy at 298 K 1.2% (62), with nine in ten within about 6 and 4%, but one soft polar mode was 30% too low."}, "notes": ["The force constants are from frozen waves at 5 distinct wavevectors, on a superlattice that is at least 9 Å across.", "The LO–TO splitting is from Born charges and ε∞ found by perturbation theory with r²SCAN.", "The optical frequencies at Γ are without the shift of the longitudinal modes.", "On a superlattice under 10 Å across the displacements may be off by 5% or more, since it has few of the long waves on which they rest.", "The sums over the modes are given whether or not the crystal survives to each temperature, and leave out anharmonicity and thermal expansion.", "An instability between the calculated wavevectors could be missed, as could a weak one to a uniform strain.", "The Debye temperature is that of a Debye spectrum with the same mean frequency, and can lie far from the usual one, which rests on the sound waves.", "The dispersion's lines are in the reciprocal axes of the conventional cell, and run from Γ up to the wave that doubles the primitive cell. A point with * is interpolated, which is least sure for the lowest branches, and can make a real mode imaginary. At ζ = 0 the longitudinal modes have their shift for that direction. On a superlattice under 10 Å across, a low mode with * can be off by half or more, as one was in our test of HfVGe.", "Wavevectors q are in the reciprocal axes of the conventional cell."], "caution": "The crystal's structure or ground state is in some doubt; see the notes after the results.", "structure": {"cell": {"a": 4.66, "b": 5.325, "c": 7.737}, "sites": [["Ba", "2a", 0, 0, 0], ["Cu", "2c", 0.5, 0.5, 0], ["F", "2d", 0.5, 0, 0.5], ["F", "8l", 0, 0.2389, 0.3419]], "relaxed_in": "r²SCAN", "starting_structure": "a calculated one from the Alexandria database"}, "values": {"has_imaginary_modes": false, "highest_frequency_cm-1": 681, "optical_frequencies_at_gamma_cm-1": [71, 81, 91, 120, 167, 174, 190, 208, 212, 216, 289, 309, 326, 328, 467, 562, 645, 653], "highest_longitudinal_frequency_at_gamma_cm-1": 678, "frequencies_at_zone_boundary_cm-1": {"q = (0, 0, 1)": [30, 58, 62, 68, 109, 113, 120, 130, 131, 171, 193, 218, 236, 299, 311, 334, 342, 448, 554, 661, 678], "q = (1/2, 0, 1/2)": [36, 63, 84, 85, 86, 102, 118, 142, 155, 202, 208, 232, 264, 303, 311, 324, 332, 457, 559, 653, 668], "q = (1/2, 1/2, 0)": [45, 75, 85, 93, 94, 130, 133, 147, 159, 202, 213, 246, 286, 286, 292, 324, 338, 477, 554, 650, 667], "q = (0, 1/2, 1/2)": [66, 69, 83, 89, 109, 122, 127, 135, 168, 190, 207, 214, 269, 292, 304, 308, 348, 479, 552, 646, 681]}, "dispersion_cm-1": {"(ζ, 0, 0)": {"ζ = 0": [0, 0, 0, 71, 81, 120, 123, 167, 174, 208, 212, 216, 276, 309, 326, 328, 328, 467, 562, 645, 653], "ζ = 1/4*": [27, 38, 67, 72, 87, 110, 127, 148, 183, 186, 213, 229, 271, 307, 323, 327, 334, 465, 562, 647, 656], "ζ = 1/2*": [43, 71, 72, 81, 84, 101, 131, 131, 156, 205, 208, 232, 252, 302, 319, 330, 337, 460, 561, 652, 664], "ζ = 3/4*": [45, 59, 66, 80, 83, 100, 132, 136, 136, 187, 215, 225, 227, 299, 314, 333, 340, 452, 557, 658, 674], "ζ = 1": [30, 58, 62, 68, 109, 113, 120, 130, 131, 171, 193, 218, 236, 299, 311, 334, 342, 448, 554, 661, 678]}, "(0, ζ, 0)": {"ζ = 0": [0, 0, 0, 71, 81, 91, 140, 167, 174, 190, 208, 212, 266, 289, 309, 328, 334, 467, 562, 653, 678], "ζ = 1/4*": [26, 36, 79, 85, 87, 97, 145, 163, 166, 190, 204, 216, 270, 294, 298, 322, 340, 474, 558, 650, 679], "ζ = 1/2*": [47, 66, 81, 94, 118, 122, 133, 144, 164, 182, 194, 227, 270, 285, 302, 318, 346, 476, 553, 653, 677], "ζ = 3/4*": [59, 62, 82, 91, 103, 107, 125, 127, 158, 167, 193, 234, 243, 291, 308, 326, 344, 460, 553, 668, 668], "ζ = 1": [30, 58, 62, 68, 109, 113, 120, 130, 131, 171, 193, 218, 236, 299, 311, 334, 342, 448, 554, 661, 678]}, "(0, 0, ζ)": {"ζ = 0": [0, 0, 0, 71, 91, 120, 128, 174, 180, 190, 208, 212, 216, 289, 316, 326, 328, 467, 562, 645, 677], "ζ = 1/4*": [16, 21, 43, 61, 92, 121, 123, 164, 179, 188, 201, 216, 220, 294, 314, 327, 328, 463, 561, 648, 677], "ζ = 1/2*": [35, 36, 43, 74, 97, 111, 121, 147, 172, 177, 194, 217, 229, 302, 308, 331, 332, 455, 558, 654, 678], "ζ = 3/4*": [30, 51, 54, 76, 107, 107, 117, 135, 149, 173, 193, 217, 235, 301, 309, 334, 339, 449, 555, 659, 678], "ζ = 1": [30, 58, 62, 68, 109, 113, 120, 130, 131, 171, 193, 218, 236, 299, 311, 334, 342, 448, 554, 661, 678]}}, "density_of_states": {"bin_width_cm-1": 40, "percent_of_modes": [1, 12, 15, 12, 7, 10, 4, 12, 8, 0, 0, 5, 0, 4, 0, 0, 9, 0]}, "mean_frequency_cm-1": 258, "mean_frequency_by_element_cm-1": {"Ba": 86, "Cu": 294, "F": 285}, "debye_temperature_of_the_mean_frequency_K": 495, "widest_gap_cm-1": 100, "branch_groups": [{"branches": 17, "range_cm-1": [0, 348], "kinetic_energy_percent": {"F": 69, "Ba": 18, "Cu": 13}}, {"branches": 1, "range_cm-1": [448, 479], "kinetic_energy_percent": {"F": 100}}, {"branches": 1, "range_cm-1": [552, 562], "kinetic_energy_percent": {"F": 100}}, {"branches": 2, "range_cm-1": [645, 681], "kinetic_energy_percent": {"F": 61, "Cu": 39}}], "zero_point_energy_meV_per_atom": 47.9, "vibrational_free_energy_meV_per_atom": {"50 K": 47, "100 K": 44, "200 K": 28, "298 K": 3, "600 K": -112, "1000 K": -323}, "vibrational_entropy_J_per_K_mol_atoms": {"50 K": 3.3, "100 K": 9.6, "200 K": 20.3, "298 K": 28.3, "600 K": 44.2, "1000 K": 56.6}, "isochoric_heat_capacity_J_per_K_mol_atoms": {"50 K": 6.1, "100 K": 12.2, "200 K": 18.5, "298 K": 21.2, "600 K": 23.8, "1000 K": 24.5}, "isochoric_specific_heat_at_298_K_J_per_g_K": 0.503, "mean_on_site_force_constant_N_per_m": {"Ba": 72, "Cu": 527, "F": 124}, "rms_displacement_along_one_axis_at_298_K_Å": {"Ba": 0.108, "Cu": 0.099, "F": 0.137}, "rms_displacement_along_one_axis_at_0_K_Å": {"Ba": 0.041, "Cu": 0.043, "F": 0.069}, "rms_displacement_by_axis_at_298_K_Å": {"Ba": {"a": 0.108, "b": 0.092, "c": 0.123}, "Cu": {"a": 0.096, "b": 0.091, "c": 0.109}, "F": {"a": 0.133, "b": 0.132, "c": 0.147}}}, "ground_state": {"method": "r²SCAN", "program": "dft", "energy_above_hull_meV_per_atom": 73, "magnetic_order": "none"}, "notes_on_the_results": {"notes": ["The zone's boundary is listed only where a wave doubles the cell. The softest mode there has 38% of its kinetic energy on F, 33% on Ba and 29% on Cu, and moves the atoms mostly along b.", "The remaining notes are on the crystal's structure and ground state.", "Another structure of this formula, one built by analogy with a form of CuMgF₅, in space group P-1, lies 49 meV per atom below the crystal.", "In r²SCAN, a gap as narrow as this crystal's is often half the real one, or less."]}, "run_times": {"this_property": ["r²SCAN single point (7 atoms, 576 k-points): 10 s on 4 vCPUs (AMD EPYC).", "r²SCAN single point, 37 runs: from 8 s (7 atoms, 576 k-points) to 21 s (14 atoms, 288 k-points) on 16 vCPUs (AMD EPYC), summing to 9.2 min.", "r²SCAN DFPT permittivity and Born charges with their ground state (7 atoms, 384 k-points, further k-points of its own for the field's response): 26 s on 16 vCPUs (AMD EPYC).", "phonopy, phonon spectrum and thermal properties from given force constants (7 atoms): 2 s on 4 vCPUs (Intel Xeon).", "phonopy, phonon density of states from given force constants (7 atoms): 2 s on 4 vCPUs (Intel Xeon).", "phonopy, phonon dispersion from given force constants (7 atoms): 1 s on 4 vCPUs (Intel Xeon).", "Together these used 2.6 vCPU-hours."]}}